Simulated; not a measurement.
{"film": "amorphous In–Ga oxide (In:Ga = 1:1)", "defect": "one added H", "method": "Plane-wave PAW DFT in VASP 6.6.1, with the potentials In_d, Ga_d_GW, Zn, O and H, at 450 eV, in a periodic amorphous cell of about 72 metal atoms, made self-consistent at the one k-point (¼, ¼, ¼). Each run begins with a rough one in PBEsol, which in a charged cell gives a BRMIX warning, as it starts from neutral atoms. Every run is a single point at a structure that r²SCAN relaxed in our DFT code, in a cell that a learned potential had quenched. A defect's structure is a minimum from a search about one site. It needn't be the lowest there, nor its charge the stable one. The cell has one defect for about 100 O, and a uniform background cancels any charge. Its O are matched to the perfect film's by the least movement, which also names any vacant site, and a distance from the defect is from the nearest of that site and its H. The O K edge is the absorption of X-rays by one O's 1s electron, in the dipole approximation, as the mean of three polarisations. The cell is made self-consistent, without spin, with a whole 1s electron or half of one taken from that O and from the cell, in the meta-GGA r²SCAN or LAK. With that density held, the empty levels are found at four special k-points. A line's energy is its level, plus the cost in total energy of the whole hole in the same functional, plus one constant for each method, which puts crystalline ZnO's highest peak at 537.6 eV, the median of seven published spectra, which span 1.1 eV. Lines are Gaussians, 1 eV wide at half height, and there are no vibrations or excitations of a second electron. Everything is for 528 to 548 eV. The edge is where the cross-section first reaches 0.25 Mb, the mean energy is weighted by it, and a peak is a maximum that stands out by 3% of the highest. An initial-state shift is the depth of r²SCAN's 1s level with no hole, less the mean in the perfect cell. For that, the levels of the half of the atoms that lie furthest from the defect are aligned with the perfect cell's. The O is the hydroxyl's, or at a vacancy the one within 4 Å whose level the vacancy changes most, up or down. It's compared with the O at the same site of the perfect film. A film's spectrum would be the mean over all its O. The initial-state shifts aren't corrected for the charged defect's periodic images or background. In, Ga and Zn count as bonded to O within 2.65, 2.35 and 2.5 Å, and to H within 2.45, 2.2 and 2.25, and H to O within 1.3.", "film's_making": "The film is modelled by 8 cubic, periodic and stoichiometric cells of 180 atoms, with no surface and no hydrogen of their own. A learned potential cooled each from a melt, at 10 K/ps from 1,900 to 700 K, at no pressure. r²SCAN relaxed the cells to zero pressure, though a cube keeps a shear stress of about 1 GPa, and aged them: it put a vacancy (neutral, and +2) or a proton at each O, or a hydride beside each metal atom, relaxed, undid that and relaxed again, and kept any form that was over 0.04 eV lower with no O–O or metal–metal bond. A wider search can still find lower ones. A sputtered or ALD film isn't made so, and its structure may differ.", "known_errors": "At three sites in r²SCAN with a whole hole, a 3×3×3 mesh in place of the four k-points changed the cross-section by 1% on average, and moved the edge and peaks by at most 0.1 eV, though a faint peak can come or go. No larger cell was tried, and no second code has repeated a spectrum.", "lab_check": "Six measured peaks of crystalline β-Ga₂O₃, In₂O₃ and Mg(OH)₂ were compared with our nearest ones. On the scale that we had fixed beforehand, from the highest peaks of ZnO and MgO, r²SCAN's with a whole hole were 1.0 eV off on average, or 30% of the peaks' spacing, which misses our bar of 15%. That matched different peaks of MgO, so after seeing the spectra we set the scale here on ZnO alone. On it the miss is 0.5 eV (15%) with a whole hole in either functional, which is no fresh test. Half a hole does as well on the oxides, but gives no separate first peak in the hydroxide. The heights weren't checked, and we found no measured spectrum of a film like these or of a defect.", "series": "O K edges: added H atoms in amorphous In–Ga oxide (In:Ga = 1:1)", "cell": {"name": "cell 6, site 122", "atoms_with_no_defect": "In36 Ga36 O108", "side_Å": 13.23, "film's_density_g/cm³": 6.02}, "charge": "+1", "hydrogen_is": "a hydroxyl", "atoms_within_4_Å_of_the_defect_or_described_below,_by_their_numbers_in_this_cell,_xyz_in_Å": "H 180: 0.00 0.00 0.00; O 101: -0.59 0.49 0.61; O 93: 0.77 -1.66 -1.06; Ga 39: -0.82 -0.96 2.19; In 2: -1.63 2.03 -0.48; O 83: -1.09 -2.31 0.95; O 175: 1.84 0.85 -2.02; O 178: 0.75 -0.16 2.81; In 3: 0.49 1.99 2.07; O 122: 2.30 1.54 1.13; Ga 46: 2.18 -0.96 -2.02; Ga 48: -0.57 -2.53 -1.94; O 163: -2.45 0.85 -1.96; O 87: -0.08 3.29 0.32; Ga 51: 0.54 -3.26 0.52; O 88: 1.86 -2.38 1.47; In 30: 2.79 -0.49 1.92; O 133: 3.52 -0.63 -0.71; O 170: -3.63 -0.60 0.36; O 162: -2.21 -0.03 2.98; In 0: 3.38 1.56 -0.65; O 116: -3.03 2.14 1.14; O 109: -2.36 -2.27 -2.26", "O": "atom 101", "is": "a hydroxyl's O", "neighbours_(and_how_many_O_each_metal_has)": "Ga at 2.15 Å (5 O), In at 2.16 Å (5 O), In at 2.35 Å (6 O); H at 0.979 Å", "from_the_defect_Å": 0.98, "in_the_perfect_film": "Ga at 1.91 Å (5 O), In at 2.04 Å (5 O), In at 2.13 Å (6 O)", "moved_from_there_Å": 0.28, "initial-state_shift_in_r²SCAN_eV": 0.77, "of_which_the_change_from_the_perfect_film_eV": 1.57, "absorption_in_the_perfect_film": {"cross-section_in_Mb_at_every_0.5_eV_from_528_eV": {"r²SCAN, whole hole": "0.00 0.00 0.00 0.00 0.02 0.07 0.16 0.28 0.44 0.62 0.75 0.76 0.65 0.58 0.56 0.55 0.57 0.57 0.61 0.73 0.88 1.00 1.00 0.96 0.84 0.65 0.49 0.41 0.36 0.32 0.32 0.34 0.35 0.33 0.32 0.32 0.30 0.31 0.30 0.30 0.29", "r²SCAN, half a hole": "0.00 0.00 0.00 0.02 0.05 0.10 0.18 0.29 0.42 0.64 0.83 0.76 0.63 0.64 0.62 0.59 0.58 0.56 0.63 0.78 0.93 1.02 1.10 1.19 1.17 1.00 0.77 0.60 0.48 0.43 0.42 0.43 0.42 0.41 0.39 0.37 0.36 0.36 0.35 0.33 0.31", "LAK, whole hole": "0.00 0.00 0.00 0.01 0.03 0.09 0.17 0.29 0.44 0.59 0.71 0.72 0.64 0.59 0.59 0.59 0.59 0.57 0.61 0.72 0.84 0.92 0.91 0.88 0.78 0.63 0.49 0.42 0.36 0.32 0.32 0.34 0.35 0.32 0.30 0.30 0.30 0.30 0.30 0.29 0.28"}, "peaks_in_eV_(and_Mb)": {"r²SCAN, whole hole": "533.3 (0.78), 538.7 (1.01), 543.9 (0.35)", "r²SCAN, half a hole": "533.1 (0.83), 539.6 (1.19)", "LAK, whole hole": "533.3 (0.73), 538.6 (0.93), 543.9 (0.35)"}, "edge_eV": {"r²SCAN, whole hole": 531.39, "r²SCAN, half a hole": 531.34, "LAK, whole hole": 531.34}, "mean_energy_eV": {"r²SCAN, whole hole": 538.49, "r²SCAN, half a hole": 538.78, "LAK, whole hole": 538.45}}, "absorption_with_the_defect": {"cross-section_in_Mb_at_every_0.5_eV_from_528_eV": {"r²SCAN, whole hole": "0.00 0.00 0.00 0.00 0.00 0.00 0.00 0.00 0.01 0.06 0.13 0.23 0.42 0.66 0.89 1.07 1.18 1.32 1.20 0.87 0.77 0.81 0.90 1.02 1.02 0.93 0.79 0.67 0.53 0.41 0.37 0.33 0.29 0.27 0.27 0.29 0.29 0.30 0.29 0.30 0.32", "r²SCAN, half a hole": "0.00 0.00 0.00 0.00 0.00 0.00 0.00 0.01 0.03 0.07 0.13 0.24 0.37 0.58 0.73 0.66 0.58 0.73 0.92 0.99 0.96 0.92 1.05 1.26 1.38 1.36 1.26 1.10 0.85 0.66 0.53 0.43 0.38 0.36 0.36 0.35 0.35 0.34 0.34 0.34 0.36", "LAK, whole hole": "0.00 0.00 0.00 0.00 0.00 0.00 0.00 0.00 0.02 0.06 0.13 0.23 0.42 0.67 0.93 1.15 1.24 1.32 1.14 0.82 0.73 0.77 0.84 0.93 0.94 0.88 0.76 0.66 0.55 0.44 0.38 0.34 0.30 0.27 0.27 0.28 0.29 0.29 0.28 0.29 0.31"}, "peaks_in_eV_(and_Mb)": {"r²SCAN, whole hole": "536.6 (1.33), 539.7 (1.03)", "r²SCAN, half a hole": "535.1 (0.73), 537.5 (0.99), 540.1 (1.39)", "LAK, whole hole": "536.5 (1.32), 539.7 (0.94)"}, "edge_eV": {"r²SCAN, whole hole": 533.55, "r²SCAN, half a hole": 533.56, "LAK, whole hole": 533.56}, "mean_energy_eV": {"r²SCAN, whole hole": 539.14, "r²SCAN, half a hole": 539.87, "LAK, whole hole": 539.1}}, "change_from_the_perfect_film_eV": {"edge": {"r²SCAN, whole hole": 2.16, "r²SCAN, half a hole": 2.22, "LAK, whole hole": 2.22}, "mean energy": {"r²SCAN, whole hole": 0.64, "r²SCAN, half a hole": 1.09, "LAK, whole hole": 0.64}}, "run_times": ["r²SCAN ground state, with core levels and field gradients, in VASP, 2 runs (180 to 181 atoms): 471 to 664 s each on 16 vCPUs (AMD EPYC, Intel Xeon).", "r²SCAN single point with a core hole, and its absorption at that density, in VASP, 2 runs (180 to 181 atoms): 2,285 to 2,957 s each on 16 vCPUs (AMD EPYC, Intel Xeon).", "r²SCAN single point with half a core hole, and its absorption at that density, in VASP, 2 runs (180 to 181 atoms): 2,361 to 2,783 s each on 16 vCPUs (AMD EPYC, Intel Xeon).", "LAK single point with a core hole, and its absorption at that density, in VASP, 2 runs (180 to 181 atoms): 1,834 to 3,783 s each on 16 vCPUs (AMD EPYC).", "LAK ground state, with core levels and field gradients, in VASP, 2 runs (180 to 181 atoms): 779 to 1,495 s each on 16 vCPUs (AMD EPYC)."]}